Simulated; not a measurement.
{"formula": "Sr4PtAsO", "space_group": "I4mm", "property": "electric field gradients and quadrupole couplings", "method": {"name": "r²SCAN+rVV10", "program": "dft", "known_error": "In our tests on 74 crystals, 83 quadrupole couplings of various elements lay typically 10% from the measured ones, and within 25% four times in five, though small ones can be far off."}, "notes": ["The gradients are for atoms at rest. Vzz is the tensor's principal value of largest size. A coupling is the size of eQVzz/h, for the isotope's tabulated quadrupole moment Q (Stone, IAEA, INDC(NDS)-0833, 2021). A site's number counts its element's sites in the structure's order.", "Spin–orbit coupling is left out, which can move the gradients at and beside Pt. In our tests it moved some heavy elements' by next to nothing, and Bi's in Bi₂Se₃ by over half."], "caution": "Some of these results are doubtful; see the notes after them.", "structure": {"cell": {"a": 4.839, "c": 15.873}, "sites": [["Sr", "2a", 0, 0, 0], ["Sr", "2a", 0, 0, 0.3495], ["Sr", "4b", 0, 0.5, 0.1768], ["Pt", "2a", 0, 0, 0.811], ["As", "2a", 0, 0, 0.5424], ["O", "2a", 0, 0, 0.1681]], "relaxed_in": "r²SCAN+rVV10", "starting_structure": "a calculated one from the Alexandria database"}, "values": {"sites": {"Sr1": {"Vzz_1e21_V_per_m2": -3.51, "asymmetry": 0.0, "isotope": "87Sr", "quadrupole_coupling_size_MHz": 25.9, "highest_NQR_line_MHz": 4.31}, "Sr2": {"Vzz_1e21_V_per_m2": -4.78, "asymmetry": 0.0, "isotope": "87Sr", "quadrupole_coupling_size_MHz": 35.3, "highest_NQR_line_MHz": 5.88}, "Sr3": {"Vzz_1e21_V_per_m2": -13.5, "asymmetry": 0.08, "isotope": "87Sr", "quadrupole_coupling_size_MHz": 99.4, "highest_NQR_line_MHz": 16.6}, "Pt": {"Vzz_1e21_V_per_m2": null}, "As": {"Vzz_1e21_V_per_m2": -3.8, "asymmetry": 0.0, "Vzz_axis": "along c (towards a neighbouring Sr)", "isotope": "75As", "quadrupole_coupling_size_MHz": 28.6, "highest_NQR_line_MHz": 14.3}, "O": {"Vzz_1e21_V_per_m2": 3.99, "asymmetry": 0.0, "isotope": "17O", "quadrupole_coupling_size_MHz": 2.47, "highest_NQR_line_MHz": 0.74}}}, "ground_state": {"method": "r²SCAN+rVV10", "program": "dft", "energy_above_hull_meV_per_atom": 83, "magnetic_order": "none"}, "notes_on_the_results": {"notes": ["In 10²¹ V/m², Vzz comes out as +18.6 (asymmetry 0.00) at Pt. That isn't given as a value, since it's what is left of large parts that cancel, on which our codes have disagreed.", "By Löwdin's projections, As's p orbital along the axis of Vzz holds 1.36 electrons, and the two across it 1.33 each on average. These counts move charge from anions to cations, so they compare only between sites with like neighbours, and to about 0.03 electron. In our tests an imbalance of under 0.2 electron followed the gradient poorly.", "At Sr1, Sr2, Sr3 and O, a coarser mesh of k-points may change the gradient by up to a quarter, or by 0.04 × 10²¹ V/m² where it is small."]}, "run_times": {"this_property": ["r²SCAN+rVV10 single point with electric field gradients, 2 runs (7 atoms): 14 s (1,125 k-points) and 18 s (2,304 k-points) on 16 vCPUs (AMD EPYC).", "r²SCAN+rVV10 single point (7 atoms, 512 k-points): 41 s on 4 vCPUs (Intel Xeon).", "Together these used 11 vCPU-minutes."]}}